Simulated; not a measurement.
{"formula": "CaIrAl2", "space_group": "Cmcm", "property": "electric field gradients and quadrupole couplings", "method": {"name": "r²SCAN", "program": "dft", "known_error": "These runs use's own PAW data, which differ from the ground state's."}, "notes": ["The gradients are for atoms at rest. Vzz is the tensor's principal value of largest size. A coupling is the size of eQVzz/h, for the isotope's tabulated quadrupole moment Q (Stone, IAEA, INDC(NDS)-0833, 2021).", "Spin–orbit coupling is left out, which can move the gradients at and beside Ir. In our tests it moved some heavy elements' by next to nothing, and Bi's in Bi₂Se₃ by over half."], "caution": "Some of these results are doubtful; see the notes after them.", "structure": {"cell": {"a": 4.18, "b": 10.705, "c": 7.202}, "sites": [["Ca", "4c", 0, 0.0554, 0.25], ["Ir", "4c", 0, 0.7837, 0.25], ["Al", "8f", 0, 0.3253, 0.06]], "relaxed_in": "r²SCAN", "starting_structure": "a calculated one from the Alexandria database"}, "values": {"sites": {"Ca": {"Vzz_1e21_V_per_m2": -4.35, "asymmetry": 0.6, "isotope": "43Ca", "quadrupole_coupling_size_MHz": 4.29, "highest_NQR_line_MHz": 0.884}, "Ir": {"Vzz_1e21_V_per_m2": 16.1, "asymmetry": 0.16, "Vzz_axis": "along b", "isotope": "191Ir", "quadrupole_coupling_size_MHz": 318, "highest_NQR_line_MHz": 160}, "Al": {"Vzz_1e21_V_per_m2": 3.93, "asymmetry": 0.06, "isotope": "27Al", "quadrupole_coupling_size_MHz": 13.9, "highest_NQR_line_MHz": 4.18}}}, "ground_state": {"method": "r²SCAN", "program": "dft", "energy_above_hull_meV_per_atom": 22, "magnetic_order": "none"}, "notes_on_the_results": {"notes": ["By Löwdin's projections in the DFT code, Ir's d orbitals hold 8.28 electrons, and dxy + dx²−y² − (dxz + dyz)/2 − dz² is −0.08, with z along the axis of Vzz. These counts move charge from anions to cations, so they compare only between sites with like neighbours, and to about 0.03 electron. A positive imbalance makes Vzz more positive, but uneven p orbitals, which aren't counted, often outweigh it.", "The gradient at Ir is less sure than the known error says.", "At Ca and Al, a coarser mesh of k-points may change the gradient by up to a quarter, or by 0.04 × 10²¹ V/m² where it is small.", "The remaining notes are on the crystal's structure and ground state.", "The crystal lies 22 meV per atom above another structure of this formula, one built by analogy with a form of CaIrGa₂, in space group Pnma."]}, "run_times": {"this_property": ["r²SCAN single point with electric field gradients (8 atoms, 2,520 k-points): 1.9 min on 4 vCPUs (Intel Xeon).", "r²SCAN single point with electric field gradients on a coarser k-mesh as a check (8 atoms, 1,344 k-points): 38 s on 4 vCPUs (Intel Xeon).", "r²SCAN single point (8 atoms, 540 k-points): 17 s on 4 vCPUs (AMD EPYC).", "Together these used 11 vCPU-minutes."]}}